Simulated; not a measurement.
{"formula": "KScGeTe3", "space_group": "P2_1/m", "property": "Bader charges", "method": {"name": "r²SCAN+rVV10, with Bader's analysis of the density", "program": "our DFT code", "known_error": "In our tests on over 100 crystals, our DFT code's and VASP's mean charges of an element differed by 0.01 e in the median, and by about 0.3 e at most, in perchlorates, where our DFT code's match a calculation with all the electrons."}, "notes": ["Sites are numbered by element in the order of the structure's list, and are given only where an element's atoms differ by 0.05 e or more.", "A Bader charge is not an oxidation state: in a salt it's usually smaller, and in an alloy it also counts how the atoms share the space.", "Our own script averages the atoms' charges, and gives any maximum of the density on a bond between two like atoms of a non-metal or metalloid to those atoms.", "The values leave out spin–orbit coupling.", "The remaining notes are on the crystal's structure and ground state.", "Without spin–orbit coupling, a narrow gap in r²SCAN+rVV10 of a compound of Sb, Te, Hg or Tl can be too wide as well as too narrow.", "With spin–orbit coupling a gap in r²SCAN+rVV10 is usually too narrow, so it needn't be nearer the real one than the gap without."], "values": {"mean_charges_e": {"K": 0.8, "Sc": 1.7, "Ge": 0.3, "Te": -0.94}, "charges_of_unlike_sites_e": {"Te1": -0.89, "Te2": -1.2, "Te3": -0.72}, "mean_basin_volumes_Å3": {"K": 22.2, "Sc": 11.8, "Ge": 21.2, "Te": 45.0}}, "structure": {"cell": {"a": 8.949, "b": 4.147, "c": 11.17, "beta": 110.05}, "sites": [["K", "2e", 0.2247, 0.25, 0.2769], ["Sc", "2e", 0.6311, 0.25, 0.1577], ["Ge", "2e", 0.1183, 0.25, 0.5502], ["Te", "2e", 0.119, 0.25, 0.7882], ["Te", "2e", 0.6103, 0.25, 0.8934], ["Te", "2e", 0.6627, 0.25, 0.4316]], "relaxed_in": "r²SCAN+rVV10", "starting_structure": "a calculated one from the Alexandria database"}, "ground_state": {"method": "r²SCAN+rVV10", "program": "our DFT code", "energy_above_hull_meV_per_atom": 12, "magnetic_order": "none"}, "notes_on_the_results": {"notes": ["The basins leave out 2% of the cell, where the density is under 0.001 electrons per bohr³."]}, "run_times": {"this_property": ["Our DFT code, r²SCAN+rVV10 single point with Bader charges (12 atoms, 120 k-points): 26 s on 16 vCPUs (Intel Xeon)."]}}